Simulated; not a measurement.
{"title": "A matched pair for the selective deposition of Ru: Ru(EtCp)₂, with MeSO₃H as the inhibitor, on Ru(0001) and on SiOCH", "precursor": "Ru(EtCp)₂ [bis(ethylcyclopentadienyl)ruthenium]", "inhibitor": "MeSO₃H [methanesulfonic acid]", "co-reactant": "H₂ [hydrogen]", "series": ["Selective deposition: Ru(EtCp)₂ [bis(ethylcyclopentadienyl)ruthenium], after each inhibitor, on two surfaces. The first is bare Ru(0001), and the second is methylated amorphous SiO₂ (a model of SiOCH), with 2.8 Si–CH₃ and 1.4 OH per nm²"], "method": "Plane-wave PAW DFT, on periodic slabs. Learned potentials quenched any glass and proposed the poses and paths, and r²SCAN+rVV10 refined the lowest, so it gives the structures, bond lengths and charges. The other functionals' energies are single points on those structures, with hybrids only where the slab has a gap. A lower pose or path may exist, and only a few sorts of first reaction were searched. On a layer those were up to three sorts at what is left of the surface, and one attack on the inhibitor.", "known_errors": "Such calculations failed our test of whether they predict a measured selectivity. A kinetic rule, which we fixed beforehand, turned their energies into a call of growth on one surface, on the other, or with no selectivity. It was right for 22 of 50 published cases (44%), where always saying “no selectivity” is right for 25. Of the 25 selective cases it got 6 and had 3 backwards, and it called 9 of the other 25 selective. Where all the functionals agreed it was right for 19 of 38. On 24 further cases it got 11, as does that same guess. This tests the slabs, the energies and that rule together, and says nothing of any one energy's accuracy. The simpler comparisons of rates that are given here weren't tested themselves, and neither they nor the methods' agreement should be read as a forecast of whether or where a film grows. Each surface is one small, ideal patch, which is taken to stay as it is. A rate is that of the most reactive site that was found, however scarce, so a face with few such sites can seem as reactive as one with many. Steps, grain boundaries, dirt, later reactions, the precursor's decomposition in the gas and the growth of nuclei are left out, so a ratio of first steps' rates isn't a film's selectivity. This method's transition states missed our check against measurements: r²SCAN+rVV10 put 18 of 19, mostly of small molecules on silicon and metals, lower against the gas than experiments do, and was off by 0.38 eV on average (76% of their mean size, or 3.7 decades in a rate at 250 °C), and rev-vdW-DF2 by 0.30 eV (59%). A second check judged r²SCAN+rVV10's mean errors by pass marks that we fixed beforehand. Its measurements are mostly of small molecules, and its desorptions mostly of weakly bound ones, near 200 K. The 55 free-energy barriers to desorption from metals were 22% off, mostly too high, which passes, but is no better than guessing one value for all (rev-vdW-DF2 was 30% off, mostly too low, and misses). Without Au and Ag r²SCAN+rVV10's error is 32%, which would miss. The 31 on bare oxides and graphite were 18% off, which passes (rev-vdW-DF2 was 29% off, and misses). The 20 prefactors of desorption were 1.5 decades off, mostly too high, which only just passes, but is no better than guessing one value for all. The 16 free-energy barriers to a first reaction on metals were 26% off, mostly too low, which misses (rev-vdW-DF2 was 26% off, mostly too low, and misses). The 14 free-energy barriers to a layer's decomposition on metals were 51% off, mostly too high, which misses, and is no better than guessing one value for all (rev-vdW-DF2 was 50% off, and misses). The worst was four times too high, in a perfect layer that left its fragments no free site, and 3 more layers gave no value. The 10 chances that a precursor reacts at a collision were 4.2 decades off, too high in 8, which misses, and is no better than guessing one value for all (rev-vdW-DF2 was 4.0 decades off, too high in 8, and misses). About half of those references are our estimates from the dose that saturates a face, whereas the calculation is for its best site. The 12 chances that H₂ or CH₄ reacts at a collision with a metal were 1.6 decades off, too high in 12, which passes (rev-vdW-DF2 was 1.0 decades off, too high in 10, and passes). The 43 full layers' densities were 27% off, which misses. On metals the outcome was right for 42 of 43 molecules that react on heating, and 18 of 27 that leave whole, which misses. Another 5 of its slowest cases hadn't ended. No rate was checked for a precursor of Mo, Ru or Hf, on a native oxide, or for any precursor on a layer. The SiOCH slab may not be in its lowest form. ", "definitions": "Energies are electronic ones, in eV, with no zero-point term. A binding energy, a top and a reaction energy count from the surface and the molecule apart, and are negative where they lie lower. A reaction's top is its highest saddle, or what stands in for one, and its products may lie higher still. Its barrier is that top above the whole molecule's bound state, as it's given. No barrier was searched between that state and the gas or a path's start, so the desorption barrier is taken as the binding's size. A reaction's values are those of the site where its path was followed, and its product may lie lower at another. A table of the fastest reaction's rates takes each method's own fastest at each temperature. But on a layer each reaction's way in from the gas was followed too, and gives the top where it's the harder step. A layer's loss counts from the intact layer, with any co-reactant apart. It's that of one of the better-held molecules, so a weaker one may go sooner, and the last ones later. A method that has no value for it is given r²SCAN+rVV10's in the fates. Those and the uptakes are a freshly dosed layer's, before any co-reactant. A star marks what is bound to the surface, and ·H a molecule or ligand that has taken up a hydrogen.", "rates": {"about": "Rates are by transition-state theory, from each named method's energies on r²SCAN+rVV10's structures, with a value for each temperature. The spread is the range of the methods' logarithms. rev-vdW-DF2 and optB88-vdW are close kin, so their agreement shows little. Gases are ideal, with their translation, rigid rotation, symmetry number and spin. Calculated vibrations are r²SCAN+rVV10's harmonic ones, of the whole molecule and of the surface's light atoms that it engages. A small imaginary one counts as real, and any under 50 cm⁻¹ is raised to that. Estimated vibrations come from a rule of ours, which turns a gas's rigid motions into soft vibrations and is fitted to calculated ones, so their prefactors are only typical ones. On 919 calculated states, most of them outside that fit, it misses the free energy's thermal part by 12% on average (about 13-fold in a rate at 280 °C), and by far more with bulky ligands, so it's shifted to match a like calculated state where there is one. For a bulky precursor that is bonded or reacting on an insulator's layer, that shift instead comes from fits of ours to how tightly its structure is held, made on about 4,000 calculated states. With each face left out in turn, they miss those states' thermal part by 5% on average (about threefold in a rate at 250 °C). They're less sure in the most crowded states, and at a top that is no saddle. On a conductor's layer the same fits are used, and are less sure, since they were made on insulators. They're corrected there by half of their mean miss on the clean face, for that precursor or else for others. Every site is taken to cover 0.2 nm², to match the calculated one, to ignore its neighbours and to trap each molecule that strikes it while it's empty. Desorption follows from that by detailed balance. “At once” marks a constant over kT/h, about 10¹³ s⁻¹, where this theory fails and no spread is given. A reaction's rate is how fast an unreacted site is converted for good, if that were its only reaction. A product can fall back until its by-product leaves, or until a further step uses it up, which is assumed to take a second. Only the time that a site spends unreacted is counted, so a rate can exceed that step's. A layer's group that leaves as a molecule counts as lost only once it's in the gas. An H atom that splits off an arriving molecule on a metal is assumed not to return. The rate includes the wait for a molecule, so it can't exceed the collisions, and methods that all reach that limit may still differ on the barrier. Tunnelling, other conformers and a weakly bound molecule's free gliding are left out, so the spread isn't the whole error. These are single steps on an ideal face, and not rates of growth.", "celsius": [150, 250, 350], "pressures_Pa": {"precursor": 10, "inhibitor": 100, "co-reactant": 100}}, "surfaces": {"Ru(0001)": {"is": "bare Ru(0001)", "work_function_eV": {"r²SCAN+rVV10": 5.15}}, "SiOCH": {"is": "methylated amorphous SiO₂ (a model of SiOCH), with 2.8 Si–CH₃ and 1.4 OH per nm²", "note": "This is one patch of 1.5 nm² of one glass, whose sites differ from each other and from other patches'. It has strained small rings, and hollows about 5 Å deep. Its methyls are all on top, where a real low-k film also has them inside, and often pores.", "slab's_band_edges_from_the_vacuum_eV": {"r²SCAN+rVV10": {"highest_filled": -7.73, "lowest_empty": -1.43}, "HSE06-D3(BJ)": {"highest_filled": -8.57, "lowest_empty": -1.24}}}}, "precursor_on_the_clean_surfaces": {"Ru(0001)": {"cell": "1.01 nm², 64 atoms before the gas, 3×3 k-points and 510 eV", "doubts": ["Some of these results are doubtful; see the notes after them."], "whole_molecule": {"held_by": "3 bonds between its Ru and the face's Ru and 5 bonds between its C and the face's Ru", "shortest_distances_Å": {"its Ru to the face's Ru": 2.56, "its C to the face's Ru": 2.14}, "its_most_stretched_bond": "Ru–C, by 114%", "bader_charge_of_the_bound_molecule_e": -0.38, "binding_energy_eV": {"r²SCAN+rVV10": -3.15, "rev-vdW-DF2": -2.7, "optB88-vdW": -2.62, "spread": "0.53 eV (17%)"}, "vibrations": "calculated", "desorption": {"log10_prefactor_per_second_at_250_C": 18.1, "log10_rate_constant_per_second": {"r²SCAN+rVV10": [-20.3, -13.0, -8.0], "rev-vdW-DF2": [-15.0, -8.6, -4.3], "optB88-vdW": [-14.0, -7.9, -3.7], "spread": [6.3, 5.1, 4.3]}}}, "fastest_reaction_by_r²SCAN+rVV10_at_250_C": {"equation": "Ru(EtCp)₂ → C₁₄H₁₇Ru* + H*, by C–H scission", "doubts": ["Its top is the highest structure on the lowest way through all that DFT's search calculated, and may be no true saddle.", "Some of these results are doubtful; see the notes after them."], "sort": "scission of one of its C–H bonds", "lengths_at_its_top_Å": {"C–H, parting": 1.44}, "bader_charge_of_the_gas's_atoms_at_its_end_e": -0.59, "barrier_eV": {"r²SCAN+rVV10": 0.21, "rev-vdW-DF2": 0.18, "optB88-vdW": 0.22, "spread": "0.04 eV (19%)"}, "reaction_energy_eV": {"r²SCAN+rVV10": -3.94, "rev-vdW-DF2": -3.44, "optB88-vdW": -3.31, "spread": "0.63 eV (16%)"}, "vibrations": "calculated", "log10_prefactor_per_second_at_250_C": 13.0, "notes_on_the_results": {"doubts": ["An approximate top stands in for its transition state, so its rate is rough.", "On its path the molecule comes near its periodic image, so the values include that contact."]}}, "log10_rate_of_the_fastest_reaction_per_site_per_second": {"r²SCAN+rVV10": [4.2, 4.1, 4.1], "rev-vdW-DF2": [4.2, 4.1, 4.1], "optB88-vdW": [4.2, 4.1, 4.1], "spread": [0.0, 0.0, 0.0]}, "other_reactions": [{"equation": "Ru(EtCp)₂ → Ru(EtCp)* + EtCp*", "no_result": "DFT followed it, but its top, its product or its rate was unsound, so its values are left out. As calculated it wasn't clearly faster than those that are given, though it might be."}], "notes_on_the_results": {"doubts": ["The bound molecule comes within 2.3 Å of its periodic image, so its energy includes that contact.", "The bound molecule has a bond far longer than in the gas (Ru–C, by 114%), so it's only loosely called whole. Its binding, and the barriers that count from it, are those of a molecule that has already opened or partly come apart."]}}, "SiOCH": {"cell": "1.45 nm², 109 atoms before the gas, 1×1 k-points and 540 eV", "whole_molecule": {"held_by": "no bond or hydrogen bond, going by distances", "shortest_distances_Å": {"its C to the face's H": 2.1}, "bader_charge_of_the_bound_molecule_e": 0.03, "binding_energy_eV": {"r²SCAN+rVV10": -0.84, "rev-vdW-DF2": -0.77, "optB88-vdW": -1.1, "HSE06-D3(BJ)": -0.97, "ωB97M-V": -0.9, "spread": "0.33 eV (39%)"}, "vibrations": "calculated", "desorption": {"log10_prefactor_per_second_at_250_C": 17.3, "log10_rate_constant_per_second": {"r²SCAN+rVV10": [8.6, 10.3, 11.4], "rev-vdW-DF2": [9.3, 10.9, 11.9], "optB88-vdW": [5.5, 7.8, 9.3], "HSE06-D3(BJ)": [7.0, 9.0, 10.3], "ωB97M-V": [7.8, 9.6, 10.8], "spread": [3.8, 3.1, 2.6]}}}, "fastest_reaction_by_r²SCAN+rVV10_at_250_C": {"equation": "O–H* + Ru(EtCp)₂ → O–Ru(EtCp)* + EtCpH", "doubts": ["Some of these results are doubtful; see the notes after them."], "sort": "exchange of its EtCp with the face's O–H", "lengths_at_its_top_Å": {"O–H, parting": 1.24, "H–C, forming": 1.35, "Ru–O, forming": 2.17}, "barrier_eV": {"r²SCAN+rVV10": 2.02, "rev-vdW-DF2": 1.98, "optB88-vdW": 1.91, "HSE06-D3(BJ)": 2.21, "ωB97M-V": 2.35, "spread": "0.44 eV (22%)"}, "reaction_energy_with_the_by_product_in_the_gas_eV": {"r²SCAN+rVV10": 1.98, "rev-vdW-DF2": 1.89, "optB88-vdW": 1.57, "HSE06-D3(BJ)": 1.96, "ωB97M-V": 2.02, "spread": "0.45 eV (23%)"}, "desorption_barrier_of_the_by_product_eV": {"r²SCAN+rVV10": 1.73, "rev-vdW-DF2": 1.62, "optB88-vdW": 1.71, "HSE06-D3(BJ)": 1.57, "ωB97M-V": 1.57, "spread": "0.16 eV (9%)"}, "vibrations": "calculated", "log10_prefactor_per_second_at_250_C": 12.2, "notes_on_the_results": {"doubts": ["A stretch of its way has no located saddle, and a higher one may lie there."]}}, "log10_rate_of_the_fastest_reaction_per_site_per_second": {"r²SCAN+rVV10": [-18.6, -14.5, -11.5], "rev-vdW-DF2": [-17.8, -13.6, -10.9], "optB88-vdW": [-13.9, -10.6, -8.3], "HSE06-D3(BJ)": [-18.7, -14.3, -11.4], "ωB97M-V": [-19.5, -15.1, -12.5], "spread": [5.6, 4.5, 4.2]}}}, "inhibitor_on_the_clean_surfaces": {"Ru(0001)": {"cell": "1.01 nm², 64 atoms before the gas, 3×3 k-points and 540 eV", "doubts": ["Some of these results are doubtful; see the notes after them."], "whole_molecule": {"held_by": "2 bonds between its O and the face's Ru", "shortest_distances_Å": {"its O to the face's Ru": 2.29}, "its_most_stretched_bond": "O–H, by 6%", "bader_charge_of_the_bound_molecule_e": -0.06, "binding_energy_eV": {"r²SCAN+rVV10": -1.14, "rev-vdW-DF2": -0.86, "optB88-vdW": -0.89, "spread": "0.28 eV (25%)"}, "vibrations": "calculated", "desorption": {"log10_prefactor_per_second_at_250_C": 17.2, "log10_rate_constant_per_second": {"r²SCAN+rVV10": [4.0, 6.5, 8.2], "rev-vdW-DF2": [7.4, 9.3, 10.5], "optB88-vdW": [6.9, 8.9, 10.2], "spread": [3.4, 2.8, 2.3]}}}, "fastest_reaction_by_r²SCAN+rVV10_at_250_C": {"equation": "MeSO₃H → O₃SMe* + H*, by O–H scission", "sort": "scission of its O–H bond", "lengths_at_its_top_Å": {"O–H, parting": 1.18}, "bader_charge_of_the_gas's_atoms_at_its_end_e": -0.93, "barrier_eV": {"r²SCAN+rVV10": 0.07, "rev-vdW-DF2": 0.08, "optB88-vdW": 0.1, "spread": "0.03 eV"}, "top_eV": {"r²SCAN+rVV10": -1.08, "rev-vdW-DF2": -0.78, "optB88-vdW": -0.79, "spread": "0.30 eV (28%)"}, "vibrations": "calculated"}, "log10_rate_of_the_fastest_reaction_per_site_per_second": {"r²SCAN+rVV10": [5.4, 5.4, 5.3], "rev-vdW-DF2": [5.4, 5.4, 5.3], "optB88-vdW": [5.4, 5.4, 5.3], "spread": [0.0, 0.0, 0.0]}, "other_reactions": [{"equation": "MeSO₃H → CH₃O₃S* + H*, by C–H scission", "doubts": ["Some of these results are doubtful; see the notes after them."], "notes_on_the_results": {"doubts": ["Its reaction energy is that of a lower form of the product, to which no way was calculated."]}}, {"equation": "MeSO₃H → CH₃SO₂* + HO*", "no_result": "DFT followed it, but its top, its product or its rate was unsound, so its values are left out. As calculated it wasn't clearly faster than those that are given, though it might be."}], "notes_on_the_results": {"doubts": ["The search for poses also met a reacted state (MeSO₃H → CH₃SO₂* + HO*) at about -3.3 eV in r²SCAN+rVV10, below the bound molecule and every product on the surface that is given. No path to it is given, so the molecule may be held more firmly than these values and rates suggest."]}}, "SiOCH": {"cell": "1.45 nm², 109 atoms before the gas, 1×1 k-points and 540 eV", "whole_molecule": {"held_by": "1 hydrogen bond between its O and the face's H and 1 hydrogen bond between its H and the face's O", "shortest_distances_Å": {"its O to the face's H": 1.79, "its H to the face's O": 1.86}, "bader_charge_of_the_bound_molecule_e": -0.01, "binding_energy_eV": {"r²SCAN+rVV10": -0.98, "rev-vdW-DF2": -0.91, "optB88-vdW": -1.1, "HSE06-D3(BJ)": -1.06, "ωB97M-V": -1.0, "spread": "0.19 eV (19%)"}, "vibrations": "calculated", "desorption": {"log10_prefactor_per_second_at_250_C": 17.7, "log10_rate_constant_per_second": {"r²SCAN+rVV10": [7.2, 9.3, 10.6], "rev-vdW-DF2": [8.0, 9.9, 11.1], "optB88-vdW": [5.8, 8.1, 9.6], "HSE06-D3(BJ)": [6.3, 8.5, 9.9], "ωB97M-V": [7.0, 9.0, 10.4], "spread": [2.2, 1.8, 1.5]}}}, "fastest_reaction_by_r²SCAN+rVV10_at_250_C": {"equation": "OH* + MeSO₃H → O₃SMe* + H₂O", "doubts": ["Some of these results are doubtful; see the notes after them."], "sort": "condensation of its O–H with the face's O–H group", "lengths_at_its_top_Å": {"O–H, parting": 1.83, "Si–O, parting": 2.32, "H–O, forming": 0.97, "Si–O, forming": 1.69}, "barrier_eV": {"r²SCAN+rVV10": 0.91, "rev-vdW-DF2": 0.96, "optB88-vdW": 0.99, "HSE06-D3(BJ)": 1.03, "ωB97M-V": 0.91, "spread": "0.12 eV (13%)"}, "top_eV": {"r²SCAN+rVV10": -0.06, "rev-vdW-DF2": 0.05, "optB88-vdW": -0.11, "HSE06-D3(BJ)": -0.03, "ωB97M-V": -0.09, "spread": "0.16 eV"}, "reaction_energy_with_the_by_product_in_the_gas_eV": {"r²SCAN+rVV10": -0.25, "rev-vdW-DF2": -0.19, "optB88-vdW": -0.31, "HSE06-D3(BJ)": -0.32, "ωB97M-V": -0.31, "spread": "0.13 eV (52%)"}, "desorption_barrier_of_the_by_product_eV": {"r²SCAN+rVV10": 0.39, "rev-vdW-DF2": 0.38, "optB88-vdW": 0.45, "HSE06-D3(BJ)": 0.4, "ωB97M-V": 0.37, "spread": "0.08 eV (21%)"}, "vibrations": "calculated", "log10_prefactor_per_second_at_250_C": 12.3, "notes_on_the_results": {"doubts": ["Another proposed path, which might be lower, came to nothing in DFT.", "A stretch of its way has no located saddle, and a higher one may lie there.", "One of its bonds parts where no saddle was located, so its saddle is that of another stage."]}}, "log10_rate_of_the_fastest_reaction_per_site_per_second": {"r²SCAN+rVV10": [-0.6, -0.6, -0.5], "rev-vdW-DF2": [-2.0, -1.7, -1.4], "optB88-vdW": [-0.2, -0.1, -0.1], "HSE06-D3(BJ)": [-1.1, -0.9, -0.8], "ωB97M-V": [-0.3, -0.3, -0.3], "spread": [1.8, 1.6, 1.3]}, "other_reactions": [{"equation": "MeSO₃H → O₃SMe* + H*, by O–H scission, opening one of the face's Si–O bonds", "notes_on_the_results": {"doubts": ["At 250 °C its product mostly falls back."]}}]}}, "inhibitor_layers": {"Ru(0001)": {"form": "a layer of CH₃SO₃ from MeSO₃H, held by O–Ru bonds (MeSO₃H → CH₃SO₃* + ½ H₂)", "molecules_in_the_cell": 9, "molecules_per_nm2": 5.7, "height_Å": 4.8, "bonds_to_the_face": {"O–Ru": {"for_each_molecule": 2.8, "mean_Å": 2.18}}, "share_of_the_face_hidden_from_above": 0.99, "widest_opening_from_above_Å": 0.2, "widest_opening_with_one_missing_Å": 2.5, "energy_of_adding_the_first_eV": {"r²SCAN+rVV10": -2.24, "rev-vdW-DF2": -1.87, "optB88-vdW": -1.96, "spread": "0.37 eV (17%)"}, "loss_by_heat": {"doubts": ["An acid's layer on a metal may also decompose by C–H scission, which wasn't searched, and so may go far sooner than this.", "Some of these results are doubtful; see the notes after them."], "top_eV": {"r²SCAN+rVV10": 1.57, "rev-vdW-DF2": 1.31, "optB88-vdW": 1.26, "spread": "0.31 eV (20%)"}, "vibrations": "calculated and estimated", "log10_rate_of_crossing_its_top_per_molecule_per_second": {"r²SCAN+rVV10": [-2.6, 0.7, 3.0], "rev-vdW-DF2": [0.5, 3.2, 5.1], "optB88-vdW": [1.0, 3.7, 5.5], "spread": [3.6, 3.0, 2.5]}, "notes_on_the_results": {"doubts": ["By r²SCAN+rVV10 at 250 °C its product mostly falls back, so its rate of crossing is an upper limit on its decomposing by this path.", "In CH₃O₃S* → CH₃* + O₃S* nothing was followed to the gas. Its products lie where the path ended, which may be far above their lowest places. So the molecule may decompose nearly as fast as it crosses that top."]}}, "loss_by_H₂": {"equation": "CH₃O₃S* + H₂ → MeSO₃H + H*", "doubts": ["Some of these results are doubtful; see the notes after them."], "top_eV": {"r²SCAN+rVV10": 0.8, "rev-vdW-DF2": 0.82, "optB88-vdW": 0.88, "spread": "0.08 eV (10%)"}, "note": "In r²SCAN+rVV10 its top is crossed far faster than this, and the rate is set by the escape of what leaves.", "reaction_energy_with_the_by_product_adsorbed_eV": {"r²SCAN+rVV10": 0.7, "rev-vdW-DF2": 0.72, "optB88-vdW": 0.77, "spread": "0.07 eV (10%)"}, "reaction_energy_with_the_by_product_in_the_gas_eV": {"r²SCAN+rVV10": 2.1, "rev-vdW-DF2": 1.68, "optB88-vdW": 1.88, "spread": "0.42 eV (20%)"}, "vibrations": "calculated", "log10_rate_per_molecule_per_second": {"r²SCAN+rVV10": [-15.5, -10.6, -7.3], "rev-vdW-DF2": [-10.4, -6.5, -3.9], "optB88-vdW": [-12.8, -8.4, -5.5], "spread": [5.1, 4.1, 3.4]}, "notes_on_the_results": {"doubts": ["A stretch of its way has no located saddle, and a higher one may lie there.", "The layer is crowded, in that its weakest molecule gains 1.0 eV less than a lone one in r²SCAN+rVV10. Any one molecule's loss can relieve that, so a fast loss may only thin the layer."]}}}, "SiOCH": {"form": "a layer of CH₃SO₃ from MeSO₃H, held by O–Si bonds, in place of some of the face's OH (MeSO₃H + OH* → CH₃SO₃* + H₂O)", "doubts": ["Some of these results are doubtful; see the notes after them."], "molecules_in_the_cell": 1, "molecules_per_nm2": 0.7, "height_Å": 2.0, "bonds_to_the_face": {"O–Si": {"for_each_molecule": 1.0, "mean_Å": 1.66}}, "share_of_the_face_hidden_from_above": 0.16, "widest_opening_from_above_Å": 11.2, "face's_protons_left_in_the_cell": {"O–H": 1}, "energy_of_adding_the_first_eV": {"r²SCAN+rVV10": -0.25, "rev-vdW-DF2": -0.2, "optB88-vdW": -0.32, "HSE06-D3(BJ)": -0.31, "ωB97M-V": -0.31, "spread": "0.12 eV (48%)"}, "loss_by_H₂": {"equation": "CH₃O₃S* + H₂ → MeSO₃H + H*", "top_eV": {"r²SCAN+rVV10": 1.7, "rev-vdW-DF2": 1.6, "optB88-vdW": 1.67, "HSE06-D3(BJ)": 1.6, "ωB97M-V": 1.75, "spread": "0.15 eV (9%)"}, "reaction_energy_with_the_by_product_in_the_gas_eV": {"r²SCAN+rVV10": 1.34, "rev-vdW-DF2": 1.17, "optB88-vdW": 1.35, "HSE06-D3(BJ)": 1.26, "ωB97M-V": 1.33, "spread": "0.18 eV (13%)"}, "vibrations": "calculated", "log10_rate_per_molecule_per_second": {"r²SCAN+rVV10": [-18.7, -14.6, -11.8], "rev-vdW-DF2": [-17.6, -13.7, -11.0], "optB88-vdW": [-18.4, -14.3, -11.5], "HSE06-D3(BJ)": [-17.5, -13.6, -11.0], "ωB97M-V": [-19.4, -15.1, -12.2], "spread": [1.9, 1.5, 1.2]}}, "notes_on_the_results": {"doubts": ["The layer that we call full hides 16% of the face, not counting the face's own groups, and has an opening 11.2 Å wide. Molecules in another form might fill that."]}}}, "precursor_on_a_full_layer": {"Ru(0001)": {"note": "These take the layer as given, though r²SCAN+rVV10 doesn't show it to stay at 250 or 350 °C.", "cell": "1.57 nm², with 172 atoms in the slab and its layer, 2×2 k-points and a cutoff of 540 eV", "not_searched": ["The clean face's reaction Ru(EtCp)₂ → Ru(EtCp)* + EtCp* wasn't searched here."], "whole_molecule": {"held_by": "no bond or hydrogen bond, going by distances", "shortest_distances_Å": {"its H to an inhibitor's O": 2.32}, "height_of_its_Ru_above_the_undisturbed_layer's_highest_heavy_atom_Å": 1.8, "bader_charge_of_the_bound_molecule_e": 0.04, "binding_energy_eV": {"r²SCAN+rVV10": -0.84, "rev-vdW-DF2": -0.68, "optB88-vdW": -0.98, "spread": "0.30 eV (36%)"}, "vibrations": "estimated", "desorption": {"log10_prefactor_per_second_at_250_C": 18.2, "log10_rate_constant_per_second": {"r²SCAN+rVV10": [9.6, 11.2, 12.4], "rev-vdW-DF2": [11.4, 12.8, "at once"], "optB88-vdW": [7.9, 9.9, 11.2], "spread": [3.5, 2.9, null]}}}, "fastest_reaction_by_r²SCAN+rVV10_at_250_C": {"equation": "Ru(EtCp)₂ → C₁₄H₁₇Ru* + H*, by C–H scission", "doubts": ["Some of these results are doubtful; see the notes after them."], "sort": "scission of one of its C–H bonds", "lengths_at_its_top_Å": {"C–H, parting": 1.65}, "barrier_eV": {"r²SCAN+rVV10": 2.47, "rev-vdW-DF2": 2.04, "optB88-vdW": 2.07, "spread": "0.43 eV (17%)"}, "reaction_energy_eV": {"r²SCAN+rVV10": 0.89, "rev-vdW-DF2": 0.71, "optB88-vdW": 0.52, "spread": "0.37 eV (42%)"}, "vibrations": "estimated", "log10_prefactor_per_second_at_250_C": 12.6, "notes_on_the_results": {"doubts": ["By r²SCAN+rVV10 at 250 °C its H could return within a second, so its rate holds only if that H is carried off.", "The search moved inhibitors by up to 6.2 Å across the face, and the energies include that. No barrier to those moves was calculated, so the layer may block more than this shows.", "Other bonds changed too, or an inhibitor was pushed up, and the energies include that."]}}, "log10_rate_of_the_fastest_reaction_per_site_per_second": {"r²SCAN+rVV10": [-19.7, -16.3, -13.9], "rev-vdW-DF2": [-16.4, -13.7, -11.7], "optB88-vdW": [-13.3, -11.1, -9.6], "spread": [6.4, 5.2, 4.3]}, "notes_on_the_results": {"doubts": ["The search met a form of the layer that lies 0.38 eV below the one that it was given, and its energies count from that."]}}, "SiOCH": {"cell": "1.45 nm², with 115 atoms in the slab and its layer, 1×1 k-points and a cutoff of 540 eV", "whole_molecule": {"held_by": "no bond or hydrogen bond, going by distances", "shortest_distances_Å": {"its H to the face's O": 2.53}, "height_of_its_Ru_above_the_undisturbed_layer's_highest_heavy_atom_Å": 1.2, "bader_charge_of_the_bound_molecule_e": 0.01, "binding_energy_eV": {"r²SCAN+rVV10": -0.66, "rev-vdW-DF2": -0.59, "optB88-vdW": -0.87, "HSE06-D3(BJ)": -0.77, "ωB97M-V": -0.76, "spread": "0.28 eV (42%)"}, "vibrations": "estimated", "desorption": {"log10_prefactor_per_second_at_250_C": 18.2, "log10_rate_constant_per_second": {"r²SCAN+rVV10": [11.7, 13.0, "at once"], "rev-vdW-DF2": [12.5, "at once", "at once"], "optB88-vdW": [9.2, 11.0, 12.1], "HSE06-D3(BJ)": [10.4, 11.9, 12.9], "ωB97M-V": [10.6, 12.0, 13.0], "spread": [3.3, null, null]}}}, "fastest_reaction_by_r²SCAN+rVV10_at_250_C": {"equation": "O–H* + Ru(EtCp)₂ → O–Ru(EtCp)* + EtCpH", "sort": "exchange of its EtCp with the face's O–H", "lengths_at_its_top_Å": {"O–H, parting": 1.26, "H–C, forming": 1.35, "Ru–O, forming": 2.14}, "barrier_eV": {"r²SCAN+rVV10": 2.44, "rev-vdW-DF2": 2.39, "optB88-vdW": 2.24, "HSE06-D3(BJ)": 2.64, "ωB97M-V": 2.78, "spread": "0.54 eV (22%)"}, "reaction_energy_with_the_by_product_in_the_gas_eV": {"r²SCAN+rVV10": 2.38, "rev-vdW-DF2": 2.37, "optB88-vdW": 1.99, "HSE06-D3(BJ)": 2.36, "ωB97M-V": 2.38, "spread": "0.39 eV (16%)"}, "desorption_barrier_of_the_by_product_eV": {"r²SCAN+rVV10": 1.41, "rev-vdW-DF2": 1.38, "optB88-vdW": 1.44, "HSE06-D3(BJ)": 1.24, "ωB97M-V": 1.26, "spread": "0.20 eV (14%)"}, "vibrations": "estimated", "log10_prefactor_per_second_at_250_C": 12.8}, "log10_rate_of_the_fastest_reaction_per_site_per_second": {"r²SCAN+rVV10": [-23.8, -18.7, -15.7], "rev-vdW-DF2": [-23.8, -18.7, -15.8], "optB88-vdW": [-19.2, -14.9, -12.4], "HSE06-D3(BJ)": [-23.8, -19.2, -16.3], "ωB97M-V": [-25.2, -20.6, -17.6], "spread": [6.0, 5.7, 5.2]}}}, "precursor_on_a_layer_with_one_molecule_missing": {"Ru(0001)": {"note": "These take the layer as given, though r²SCAN+rVV10 doesn't show it to stay at 250 or 350 °C.", "cell": "1.57 nm², with 164 atoms in the slab and its layer, 2×2 k-points and a cutoff of 540 eV", "not_searched": ["The clean face's reaction Ru(EtCp)₂ → Ru(EtCp)* + EtCp* wasn't searched here."], "whole_molecule": {"held_by": "no bond or hydrogen bond, going by distances", "shortest_distances_Å": {"its C to an inhibitor's H": 2.5}, "height_of_its_Ru_above_the_undisturbed_layer's_highest_heavy_atom_Å": 2.5, "bader_charge_of_the_bound_molecule_e": 0.02, "binding_energy_eV": {"r²SCAN+rVV10": -0.86, "rev-vdW-DF2": -0.71, "optB88-vdW": -1.01, "spread": "0.30 eV (35%)"}, "vibrations": "estimated", "desorption": {"log10_prefactor_per_second_at_250_C": 18.2, "log10_rate_constant_per_second": {"r²SCAN+rVV10": [9.3, 11.0, 12.2], "rev-vdW-DF2": [11.1, 12.5, "at once"], "optB88-vdW": [7.5, 9.6, 11.0], "spread": [3.6, 2.9, null]}}}, "fastest_reaction_by_r²SCAN+rVV10_at_250_C": {"equation": "Ru(EtCp)₂ → C₁₄H₁₇Ru* + H*, by C–H scission", "doubts": ["Some of these results are doubtful; see the notes after them."], "sort": "scission of one of its C–H bonds", "lengths_at_its_top_Å": {"C–H, parting": 1.85}, "barrier_eV": {"r²SCAN+rVV10": 1.54, "rev-vdW-DF2": 1.66, "optB88-vdW": 1.77, "spread": "0.23 eV (15%)"}, "reaction_energy_eV": {"r²SCAN+rVV10": 0.62, "rev-vdW-DF2": 0.91, "optB88-vdW": 0.72, "spread": "0.29 eV (47%)"}, "vibrations": "estimated", "log10_prefactor_per_second_at_250_C": 12.4, "notes_on_the_results": {"doubts": ["By r²SCAN+rVV10 at 250 °C its H could return within a second, so its rate holds only if that H is carried off."]}}, "log10_rate_of_the_fastest_reaction_per_site_per_second": {"r²SCAN+rVV10": [-8.7, -7.5, -6.6], "rev-vdW-DF2": [-12.0, -10.1, -8.8], "optB88-vdW": [-9.7, -8.2, -7.2], "spread": [3.3, 2.6, 2.2]}}, "SiOCH": "The cell holds one molecule, so this is the clean surface."}, "comparison": {"about": "These are calculated steps on ideal slabs, and no forecast of whether or where a film grows, even where the methods agree. A rule that we built on such steps called 22 of 50 published cases of selective deposition rightly (44%), where always saying “no selectivity” gets 25. What follows comes from the same states as the rates above. The precursor's uptake is how often an empty site gains it for at least a second. Where the bound molecule stays that long, every collision is assumed to count, less any that a calculated saddle before that state turns back. Otherwise it's the collisions times the chance of its likeliest reaction that leaves its central atom there. It has a range where a product can fall back or carry that atom off, or where the whole molecule, if it ignored its neighbours, would fill most sites but leaves within a second, as the further step that uses that state up takes a second or no time. Where r²SCAN+rVV10 has a by-product leave within that second, its calculated exit is the further step, and gives no range. By our own criterion the inhibitor stays where a lone molecule takes the layer's form within 100 s at 100 Pa, and then can't return to the gas within a second. A form that loses an H to a metal, or an acidic one to a bare metallic nitride's N or a metal's adsorbed O (whose hop to the metal is assumed), stays instead unless it's over 0.2 eV uphill in free energy, with that H adsorbed or gone as H₂ at 0.1 Pa, and always where we lack the H's energy. The layer is then taken to be complete, unless heat removes one of its molecules, or takes one over the top of a scission on a metal (other than a β hydrogen's), within a second, which may only thin it, and the precursor then has no rate. Nor has it where a form that wouldn't last crosses such a top, or loses one of two fragments other than H, sooner than it returns to the gas. Otherwise, where no form stays the surface is taken to be clean, though a few molecules may still break there, and where only another form does, whose layer wasn't calculated, the precursor has no rate. A layer is full by our own cut-off on what a further molecule gains, and a missing molecule's site is as it was before the inhibitor came. Further bonds, cross-links and reactions of a molecule's leftover ligands are left out, and only a few sorts of loss were searched. A form that has given off a by-product is assumed not to return, though on a hydroxylated oxide it might, by taking a neighbouring OH's proton.", "the_inhibitor's_fate": {"Ru(0001)": {"note": "These leave out a possible way of decomposing, which wasn't searched.", "r²SCAN+rVV10": ["stays", "thins or decomposes", "thins or decomposes"], "rev-vdW-DF2": ["thins or decomposes", "thins or decomposes", "thins or decomposes"], "optB88-vdW": ["thins or decomposes", "thins or decomposes", "thins or decomposes"]}, "SiOCH": {"note": "These leave out its decomposition, which has no calculated rate.", "r²SCAN+rVV10": ["stays", "stays", "stays"], "rev-vdW-DF2": ["stays", "stays", "stays"], "optB88-vdW": ["stays", "stays", "stays"], "HSE06-D3(BJ)": ["stays", "stays", "stays"], "ωB97M-V": ["stays", "stays", "stays"]}}, "log10_of_the_precursor's_uptake_on_Ru(0001)_over_that_on_SiOCH": {"without the inhibitor": {"r²SCAN+rVV10": ["18.8 to 22.8", 18.6, 15.6], "rev-vdW-DF2": ["19.1 to 22.0", 17.8, 15.0], "optB88-vdW": ["14.4 to 18.1", 14.7, 12.4], "spread": [4.7, 3.9, 3.2]}}, "at_250_C": {"without the inhibitor": "By r²SCAN+rVV10, on Ru(0001) the precursor binds by 3.2 eV and stays, and is assumed to be taken up at every collision, which is an upper limit, as any barrier on its way in is left out. On Ru(0001) its bound state already has a bond far longer than in the gas, and so is partly reacted. On SiOCH the precursor is taken up by reacting (O–H* + Ru(EtCp)₂ → O–Ru(EtCp)* + EtCpH), at under 10^-10 s⁻¹. On SiOCH part of that reaction's way has no calculated top, so the rate may be too high. Its calculated uptake is at least tenfold faster on Ru(0001) by all 3 methods."}}, "run_times": {"about": "Measured hours of all the calculations that this pair draws on, most of which other records share. A card is a GPU.", "programs": ["dft", "dft", "PET-MAD-S 1.6.0", "dft-python", "simple-dftd3 1.7"], "r²SCAN+rVV10": {"core_hours": 2193.59, "card_hours": 0.3}, "rev-vdW-DF2": {"core_hours": 258.38}, "optB88-vdW": {"core_hours": 327.1}, "HSE06-D3(BJ)": {"core_hours": 2.58, "card_hours": 0.14}, "ωB97M-V": {"core_hours": 17.56, "card_hours": 0.33}, "searches, and other runs": {"core_hours": 911.09, "card_hours": 0.26}}}